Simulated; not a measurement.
{"formula": "CuMg14NiO16", "space_group": "Pmmm", "property": "electric field gradients and quadrupole couplings", "method": {"name": "r²SCAN+U (U = 3 eV on Cu and 2.4 eV on Ni)", "program": "our DFT code", "known_error": "In our tests on 74 crystals, none a known magnet or with a U, 83 quadrupole couplings lay typically 10% from the measured ones, but small ones can be far off, and in four salts with nearly degenerate d orbitals Fe's Mössbauer splittings were mostly 1.6 to 3 times too large."}, "notes": ["The gradients are for atoms at rest. Vzz is the tensor's principal value of largest size. A coupling is the size of eQVzz/h, for the isotope's tabulated quadrupole moment Q (Stone, IAEA, INDC(NDS)-0833, 2021). A site's number counts its element's sites in the structure's order.", "The gradient at Ni is less sure than the known error says. In our repeats of gradients over 0.3 × 10²¹ V/m² that passed our other checks, our DFT code's and VASP's sizes differed by over a quarter at 17 of 48 sites of Ni and 12 of 44 of Ir, against 4% of all others.", "The gradients are those of the magnetic state, whose order, uneven filling of the orbitals or slight distortion can give a site a gradient or an asymmetry that the structure's symmetry forbids. Where it makes a site's atoms differ, the largest is given. An NQR line leaves out the hyperfine field of that order, which would split it.", "The remaining notes are on the crystal's structure and ground state.", "In our tests on ten oxides and oxychlorides of divalent Cu, the gap in r²SCAN with a U missed measured ones by 0.4 eV on average, and was from 1.0 too narrow to 0.4 too wide.", "r²SCAN+U can choose the wrong magnetic order, or give one to a crystal that really has none.", "Where Cu is beyond divalent, the gap and the moments can be false: r²SCAN with a U gave both to LaCuO₃, whose films are paramagnetic metals (Wang et al., arXiv:2504.07369, 2025).", "With a U, an order of the d orbitals can distort a crystal far more than it really does."], "caution": "Some of these results are doubtful; see the notes after them.", "structure": {"cell": {"a": 4.2, "b": 8.347, "c": 8.478}, "sites": [["Cu", "1a", 0, 0, 0], ["Mg", "1c", 0, 0, 0.5], ["Mg", "1e", 0, 0.5, 0], ["Mg", "2o", 0.5, 0.2476, 0], ["Mg", "2p", 0.5, 0.2508, 0.5], ["Mg", "2s", 0.5, 0, 0.2512], ["Mg", "2t", 0.5, 0.5, 0.2511], ["Mg", "4u", 0, 0.2483, 0.2518], ["Ni", "1g", 0, 0.5, 0.5], ["O", "1b", 0.5, 0, 0], ["O", "1d", 0.5, 0, 0.5], ["O", "1f", 0.5, 0.5, 0], ["O", "1h", 0.5, 0.5, 0.5], ["O", "2m", 0, 0.2443, 0], ["O", "2n", 0, 0.2516, 0.5], ["O", "2q", 0, 0, 0.2604], ["O", "2r", 0, 0.5, 0.2465], ["O", "4v", 0.5, 0.2503, 0.2495]], "relaxed_in": "r²SCAN+U (U = 3 eV on Cu and 2.4 eV on Ni)", "starting_structure": "a calculated one from the Materials Project"}, "values": {"sites": {"Cu": {"Vzz_1e21_V_per_m2": 22.4, "asymmetry": 0.95, "Vzz_axis": "along b (towards a neighbouring O)", "isotope": "63Cu", "quadrupole_coupling_size_MHz": 119, "highest_NQR_line_MHz": 68.0}, "Mg1": {"Vzz_1e21_V_per_m2": -1.08, "asymmetry": 0.44, "isotope": "25Mg", "quadrupole_coupling_size_MHz": 5.21, "highest_NQR_line_MHz": 1.51}, "Mg2": {"Vzz_1e21_V_per_m2": 0.85, "asymmetry": 0.03, "isotope": "25Mg", "quadrupole_coupling_size_MHz": 4.1, "highest_NQR_line_MHz": 1.23}, "Mg3": {"Vzz_1e21_V_per_m2": -0.27, "asymmetry": 0.0, "isotope": "25Mg", "quadrupole_coupling_size_MHz": 1.29, "highest_NQR_line_MHz": 0.386}, "Mg4": {"Vzz_1e21_V_per_m2": 0.35, "asymmetry": 0.85, "isotope": "25Mg", "quadrupole_coupling_size_MHz": 1.68, "highest_NQR_line_MHz": 0.454}, "Mg5": {"Vzz_1e21_V_per_m2": 0.35, "asymmetry": 0.37, "isotope": "25Mg", "quadrupole_coupling_size_MHz": 1.69, "highest_NQR_line_MHz": 0.494}, "Mg6": {"Vzz_1e21_V_per_m2": -0.39, "asymmetry": 0.93, "isotope": "25Mg", "quadrupole_coupling_size_MHz": 1.89, "highest_NQR_line_MHz": 0.505}, "Mg7": {"Vzz_1e21_V_per_m2": 0.43, "asymmetry": 0.63, "isotope": "25Mg", "quadrupole_coupling_size_MHz": 2.06, "highest_NQR_line_MHz": 0.58}, "Ni": {"Vzz_1e21_V_per_m2": -2.53, "asymmetry": 0.92, "isotope": "61Ni", "quadrupole_coupling_size_MHz": 9.93, "highest_NQR_line_MHz": 5.62}, "O1": {"Vzz_1e21_V_per_m2": 6.02, "asymmetry": 0.11, "isotope": "17O", "quadrupole_coupling_size_MHz": 3.73, "highest_NQR_line_MHz": 1.12}, "O2": {"Vzz_1e21_V_per_m2": 0.41, "asymmetry": 0.5, "isotope": "17O", "quadrupole_coupling_size_MHz": 0.251, "highest_NQR_line_MHz": 0.072}, "O3": {"Vzz_1e21_V_per_m2": -0.4, "asymmetry": 0.75, "isotope": "17O", "quadrupole_coupling_size_MHz": 0.245, "highest_NQR_line_MHz": 0.067}, "O4": {"Vzz_1e21_V_per_m2": 5.07, "asymmetry": 0.09, "isotope": "17O", "quadrupole_coupling_size_MHz": 3.14, "highest_NQR_line_MHz": 0.941}, "O5": {"Vzz_1e21_V_per_m2": 4.48, "asymmetry": 0.04, "isotope": "17O", "quadrupole_coupling_size_MHz": 2.77, "highest_NQR_line_MHz": 0.831}, "O6": {"Vzz_1e21_V_per_m2": 2.42, "asymmetry": 0.06, "isotope": "17O", "quadrupole_coupling_size_MHz": 1.5, "highest_NQR_line_MHz": 0.449}, "O7": {"Vzz_1e21_V_per_m2": 0.78, "asymmetry": 0.19, "isotope": "17O", "quadrupole_coupling_size_MHz": 0.484, "highest_NQR_line_MHz": 0.144}, "O8": {"Vzz_1e21_V_per_m2": 2.58, "asymmetry": 0.07, "isotope": "17O", "quadrupole_coupling_size_MHz": 1.59, "highest_NQR_line_MHz": 0.478}, "O9": {"Vzz_1e21_V_per_m2": 0.26, "asymmetry": 0.9, "isotope": "17O", "quadrupole_coupling_size_MHz": 0.163, "highest_NQR_line_MHz": 0.044}}}, "ground_state": {"method": "r²SCAN+U", "program": "our DFT code", "energy_above_hull_meV_per_atom": 13, "magnetic_order": "antiferromagnetic"}, "notes_on_the_results": {"notes": ["By Löwdin's projections, Cu's d orbitals hold 9.31 electrons, and dxy + dx²−y² − (dxz + dyz)/2 − dz² is +0.58, with z along the axis of Vzz. These counts move charge from anions to cations, so they compare only between sites with like neighbours, and to about 0.03 electron. A positive imbalance makes Vzz more positive, but uneven p orbitals, which aren't counted, often outweigh it.", "Where the asymmetry is near 1, Vzz's sign and axis say little.", "The remaining notes are on the crystal's structure and ground state.", "The crystal's relaxation began in space group P4/mmm with 32 atoms in the primitive cell, and didn't keep that symmetry.", "The electrons with a U may settle in several states, and this is the lowest that a search found in this cell."]}, "run_times": {"this_property": ["Our DFT code, r²SCAN+U single point with electric field gradients (64 atoms, 96 k-points, spin-polarised): 76 s on 16 vCPUs (AMD EPYC).", "Our DFT code, r²SCAN+U single point (64 atoms, 96 k-points, spin-polarised): 95 s on 16 vCPUs (AMD EPYC).", "Together these used 46 vCPU-minutes."]}}